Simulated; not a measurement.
{"formula": "Tl5Te2Br", "space_group": "I4/mcm", "property": "band gap", "method": {"name": "HSE06, without phonons or spin–orbit coupling, but for the values that name the coupling", "program": "dft", "known_error": "In our tests on ten halides of Tl or Pb, HSE06 without spin–orbit coupling missed the measured gap by 0.3 eV on average, either way."}, "notes": ["The change that spin–orbit coupling makes to the gap is from HSE06 made self-consistent with it.", "In our tests on five halides of Tl or Pb, HSE06's gap with the coupling was 0.4 to 1.0 eV narrower than the measured one.", "The remaining notes are on the crystal's structure and ground state.", "The ground state's two gaps alone don't show whether spin–orbit coupling has inverted the bands."], "caution": "Some of these results are doubtful; see the notes after them.", "structure": {"cell": {"a": 9.011, "c": 12.923}, "sites": [["Tl", "4c", 0, 0, 0], ["Tl", "16l", 0.1474, 0.6474, 0.1542], ["Te", "8h", 0.3437, 0.8437, 0], ["Br", "4a", 0, 0, 0.25]], "relaxed_in": "r²SCAN+rVV10", "starting_structure": "a calculated one from the Materials Project"}, "values": {"band_gap_eV": 0.32, "gap_type": "direct", "valence_top_at": "Γ", "conduction_bottom_at": "Γ", "least_direct_gap_eV": 0.32, "band_gap_with_spin_orbit_eV": 0.14, "least_direct_gap_with_spin_orbit_eV": 0.14}, "ground_state": {"method": "r²SCAN+rVV10", "program": "dft", "energy_above_hull_meV_per_atom": 0, "band_gap_eV": 0.22, "band_gap_with_spin_orbit_eV": 0.07, "magnetic_order": "none"}, "notes_on_the_results": {"notes": ["In so narrow a gap the coupling may have inverted the bands, which this calculation doesn't check."]}, "run_times": {"this_property": ["HSE06 single point with band energies, 5 runs (16 atoms): from 25 s (2×2×2 k-mesh, bands at 3 k-points) to 51 s (3×3×3 k-mesh, bands at 3 k-points) on 16 vCPUs (AMD EPYC), summing to 3.3 min.", "HSE06 single point (16 atoms, 2×2×2 k-mesh): 12 s on 16 vCPUs (AMD EPYC).", "HSE06+SOC single point (16 atoms, 3×3×3 k-mesh): 1.9 min on 32 vCPUs (AMD EPYC).", "HSE06+SOC single point with band energies, 2 runs (16 atoms, 3×3×3 k-mesh, bands at 3 k-points): 9.8 to 11 min each on 16 vCPUs (AMD EPYC).", "Together these used 7.5 vCPU-hours."]}}